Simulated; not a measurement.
{"material": "BeAu on GaN(0001)", "family": "contacts to nitride semiconductors", "design": {"semiconductor": "GaN", "face": "(0001)", "contact": "BeAu"}, "name": "BeAu on GaN(0001)", "semiconductor": "GaN", "semiconductor_face": "(0001)", "contact": "BeAu", "contact_structure": "relaxed from COD 1510595", "contact_space_group": "P2_13", "spin": "none, so any magnetic order is left out", "terminating_element": null, "segregated_element": null, "method": "Periodic cells of alternating semiconductor and contact, each with two interfaces and its own orientation of the contact, which takes the strain. The learned potential PET-MAD chose each cell's endings and arrangement. Our DFT code then relaxed all but the semiconductor's middle in r²SCAN (PAW, 480 eV). A barrier joins r²SCAN's Fermi level to the bulk's HSE06 band edges through the electrostatic potential in that middle, with spin–orbit coupling in the valence edge. It is the named face's, and the interface energy is the mean of that face's and the opposite one's. The interface energy is against the bulk semiconductor and the strained contact, whose strain energy is the learned potential's, at the chemical potentials given, which are in the middle of any range that is left free, and against the pure element for any added atoms. That with no reservoir has each cell at the potentials that favour it least, of those that the two crystals allow. A relaxation has settled once its forces are under 0.12 eV/Å and the next step promises under 0.03 eV, or once they are under 0.35 eV/Å and two steps have gained under 0.03 eV.", "check_against_measurements": {"summary": "This method failed its comparison with measurements on such contacts. Against published electron barriers of 13 contacts on GaN and AlN, it was 1.16 eV off (root mean square), though studies of n-type and p-type layers differ by more than that among themselves. Within one study, the difference between two contacts was 1.00 eV off, which is worse than the 0.42 eV of predicting none. AlGaN₂, BN, most compounds and interface energies are unchecked. That comparison came before the search was made to favour stoichiometric faces, and a rerun of most of its cases was still worse than predicting none. The calculated gaps of GaN and AlN are 3.15 and 5.61 eV, against a measured 3.43 (Liu et al., MRS Proceedings) and 6.02 (Physical Review B 82, 075208, 2010). So these values are this method's, and aren't known to be a real contact's.", "properties": {}}, "notes": ["with one cell, the barrier is that of the arrangement found, and another search could give a different one", "on this polar face the barrier is rough, as the potential's slope in the semiconductor's middle is followed in a straight line to the face", "every interface is clean and at 0 K; the search lets the outer 3 to 4 Å of each crystal mix, which for a reactive metal can take up most or all of the contact, as that may be only 11 Å thick", "the search is short and can miss the lowest arrangement, and the barriers have no image lowering or band bending", "the k-mesh is shifted to leave out the zone's centre, so states at a band's very edge aren't sampled; a negative barrier means that the Fermi level lies in the band, and its size is rough", "VASP supplied the band edges' small steps from the k-mesh to the true extrema, and the spin–orbit shift", "in choosing the cells, any more or less N than a stoichiometric face has was priced at whichever end of the semiconductor's range of chemical potentials favours it least", "the search could add or remove outer atoms, so the element that meets the contact needn't be the one that usually ends this face"], "electron_barrier_eV": 0.86, "hole_barrier_eV": 2.29, "hse06_band_gap_eV": 3.15, "interface_energy_J_per_m2": 0.56, "interface_energy_with_no_reservoir_J_per_m2": 1.01, "values_are": "means over the cells", "cells_without_a_result": 0, "barrier_standard_error_eV": 0.27, "barrier_standard_error_is": "from the 0.27 eV by which such a contact's cells usually scatter", "chemical_potentials_against_the_elements_eV": {"Ga": -0.65, "N": -0.65, "Be": -0.13, "Au": -0.13}, "cells": [{"contact_face": "(111)", "contact_strains_percent": [-3.8, -3.8], "area_angstrom2": 35.2, "formula": "Au16Be21Ga32N34", "electron_barrier_eV": 0.86, "hole_barrier_eV": 2.29, "interface_energy_J_per_m2": 0.56, "rough_electron_barrier_at_the_opposite_face_eV": 1.03, "depth_of_the_deepest_atom_whose_bonding_differs_from_the_bulks_angstrom": 5.2, "k_mesh": [6, 6, 1], "largest_force_eV_per_angstrom": 0.048, "relaxation_settled": true, "thickest_mixed_layer_angstrom": 0.0, "contact_atoms": 37, "contact_atoms_over_3.6_angstrom_from_the_semiconductors": 20, "structure_from_the_learned_potential": {"lattice_angstrom": [[6.377, 0.0, 0.0], [-3.188, 5.523, 0.0], [0.35, -0.843, 35.009]], "species": ["Be", "Be", "Be", "Au", "Au", "Au", "Au", "Be", "Be", "Be", "Be", "N", "N", "N", "N", "Ga", "Ga", "Ga", "Ga", "N", "N", "N", "N", "Ga", "Ga", "Ga", "Ga", "N", "N", "N", "N", "Ga", "Ga", "Ga", "Ga", "N", "N", "N", "N", "Ga", "Ga", "Ga", "Ga", "N", "N", "N", "N", "Ga", "Ga", "Ga", "Ga", "N", "N", "N", "N", "Ga", "Ga", "Ga", "Ga", "N", "N", "N", "N", "Ga", "Ga", "Ga", "Ga", "N", "N", "N", "Ga", "Ga", "Ga", "Ga", "N", "Be", "N", "N", "Be", "Be", "Be", "Be", "Be", "Au", "Au", "Au", "Au", "Be", "Be", "Be", "Au", "Au", "Au", "Be", "Au", "Be", "Be", "Be", "Au", "Au", "Au", "Be", "Au"], "cartesian_positions_angstrom": [[2.224, 2.394, -15.068], [-1.594, 3.487, -15.075], [2.549, 5.158, -15.082], [4.461, 1.162, -13.824], [1.554, 0.51, -13.833], [0.375, 3.847, -13.836], [3.191, 3.684, -13.342], [6.158, 0.276, -12.292], [-1.239, 2.824, -12.295], [1.474, 2.431, -12.296], [3.194, -0.005, -12.256], [6.326, 0.022, -10.703], [-1.544, 2.801, -10.705], [1.607, 2.704, -10.706], [3.192, 0.001, -10.67], [-1.618, 4.637, -10.065], [1.584, 4.562, -10.066], [3.235, 1.851, -10.067], [0.004, 1.842, -9.991], [-1.603, 4.613, -8.116], [1.594, 4.588, -8.117], [3.205, 1.847, -8.117], [0.003, 1.842, -8.074], [3.191, 0.002, -7.471], [1.609, 2.758, -7.45], [3.181, 5.516, -7.45], [-1.594, 2.776, -7.45], [-0.002, -0.002, -5.508], [4.784, 2.766, -5.509], [0.001, 5.523, -5.522], [1.599, 2.76, -5.508], [1.593, 4.602, -4.865], [3.192, 1.839, -4.865], [-1.592, 4.606, -4.865], [0.002, 1.842, -4.867], [1.594, 4.602, -2.917], [3.188, 1.841, -2.917], [-1.594, 4.602, -2.917], [0.0, 1.841, -2.917], [0.0, 0.0, -2.277], [4.783, 2.761, -2.277], [0.0, 5.522, -2.277], [1.594, 2.761, -2.277], [0.0, 0.0, -0.32], [4.783, 2.761, -0.32], [0.0, 5.522, -0.32], [1.594, 2.761, -0.32], [1.594, 4.602, 0.32], [3.188, 1.841, 0.32], [-1.594, 4.602, 0.32], [0.0, 1.841, 0.32], [1.594, 4.602, 2.277], [3.188, 1.841, 2.277], [-1.594, 4.602, 2.277], [0.0, 1.841, 2.277], [0.0, 0.0, 2.917], [4.783, 2.761, 2.917], [0.0, 5.522, 2.917], [1.594, 2.761, 2.917], [0.0, -0.018, 4.899], [4.82, 2.731, 4.911], [-0.066, 5.557, 4.826], [1.606, 2.779, 4.902], [1.54, 4.636, 5.553], [3.198, 1.854, 5.513], [-1.595, 4.57, 5.492], [0.051, 1.816, 5.536], [3.335, 1.713, 7.518], [0.146, 1.722, 7.583], [-1.452, 4.475, 7.569], [0.411, 5.253, 7.632], [3.316, 5.37, 8.086], [1.792, 2.509, 8.33], [4.909, 2.618, 8.22], [1.792, 4.484, 8.825], [1.647, 4.116, 10.404], [1.808, 2.33, 10.297], [-1.41, 2.445, 10.209], [0.212, 2.148, 10.679], [3.346, 2.751, 10.8], [-1.232, 3.673, 11.406], [4.811, 1.25, 11.463], [1.986, 1.121, 11.513], [3.34, 5.038, 11.816], [0.392, 5.015, 12.278], [0.138, 2.047, 12.937], [3.402, 2.494, 13.2], [2.91, 0.544, 14.49], [1.816, 4.419, 14.274], [-0.58, 3.664, 14.401], [1.452, 2.259, 15.371], [5.096, 1.285, 15.303], [-2.38, 4.951, 15.124], [3.571, 2.872, 16.138], [0.32, 4.693, 16.362], [-0.25, 2.434, 17.203], [1.902, 0.781, 17.225], [5.768, -0.235, 17.183], [-1.816, 4.116, 18.137], [1.906, 3.113, 18.159], [4.12, 1.301, 18.169], [0.334, 4.69, 19.076], [0.35, 0.998, 19.134]]}, "structure_relaxed_in_r2scan": {"lattice_angstrom": [[6.377, 0.0, 0.0], [-3.188, 5.523, 0.0], [0.478, -0.898, 34.951]], "species": ["Be", "Be", "Be", "Au", "Au", "Au", "Au", "Be", "Be", "Be", "Be", "N", "N", "N", "N", "Ga", "Ga", "Ga", "Ga", "N", "N", "N", "N", "Ga", "Ga", "Ga", "Ga", "N", "N", "N", "N", "Ga", "Ga", "Ga", "Ga", "N", "N", "N", "N", "Ga", "Ga", "Ga", "Ga", "N", "N", "N", "N", "Ga", "Ga", "Ga", "Ga", "N", "N", "N", "N", "Ga", "Ga", "Ga", "Ga", "N", "N", "N", "N", "Ga", "Ga", "Ga", "Ga", "N", "N", "N", "Ga", "Ga", "Ga", "Ga", "N", "Be", "N", "N", "Be", "Be", "Be", "Be", "Be", "Au", "Au", "Au", "Au", "Be", "Be", "Be", "Au", "Au", "Au", "Be", "Au", "Be", "Be", "Be", "Au", "Au", "Au", "Be", "Au"], "cartesian_positions_angstrom": [[2.239, 2.372, -14.998], [-1.538, 3.598, -15.005], [2.515, 5.211, -14.979], [4.368, 1.248, -13.854], [1.532, 0.431, -13.851], [0.428, 3.883, -13.778], [3.164, 3.684, -13.247], [6.147, 0.347, -12.316], [-1.196, 2.782, -12.29], [1.436, 2.379, -12.289], [3.18, 0.021, -12.238], [6.307, 0.022, -10.714], [-1.545, 2.808, -10.698], [1.612, 2.691, -10.69], [3.188, 0.006, -10.653], [-1.628, 4.646, -10.076], [1.574, 4.554, -10.076], [3.24, 1.85, -10.062], [0.0, 1.839, -9.991], [-1.606, 4.613, -8.109], [1.592, 4.583, -8.108], [3.209, 1.844, -8.1], [0.002, 1.838, -8.063], [3.191, -0.002, -7.478], [1.61, 2.754, -7.456], [3.177, 5.511, -7.455], [-1.593, 2.776, -7.454], [-0.006, -0.002, -5.503], [4.782, 2.767, -5.503], [-0.002, 5.522, -5.516], [1.596, 2.759, -5.503], [1.589, 4.601, -4.87], [3.19, 1.839, -4.871], [-1.596, 4.606, -4.87], [-0.001, 1.841, -4.872], [1.594, 4.602, -2.917], [3.188, 1.841, -2.917], [-1.594, 4.602, -2.917], [0.0, 1.841, -2.917], [0.0, 0.0, -2.277], [4.783, 2.761, -2.277], [0.0, 5.522, -2.277], [1.594, 2.761, -2.277], [0.0, 0.0, -0.32], [4.783, 2.761, -0.32], [0.0, 5.522, -0.32], [1.594, 2.761, -0.32], [1.594, 4.602, 0.32], [3.188, 1.841, 0.32], [-1.594, 4.602, 0.32], [0.0, 1.841, 0.32], [1.594, 4.602, 2.277], [3.188, 1.841, 2.277], [-1.594, 4.602, 2.277], [0.0, 1.841, 2.277], [0.0, 0.0, 2.917], [4.783, 2.761, 2.917], [0.0, 5.522, 2.917], [1.594, 2.761, 2.917], [-0.007, -0.012, 4.892], [4.815, 2.738, 4.903], [-0.083, 5.567, 4.815], [1.599, 2.784, 4.889], [1.522, 4.646, 5.556], [3.192, 1.859, 5.516], [-1.603, 4.576, 5.505], [0.046, 1.822, 5.546], [3.324, 1.739, 7.505], [0.142, 1.734, 7.577], [-1.481, 4.49, 7.557], [0.381, 5.282, 7.65], [3.291, 5.387, 8.104], [1.781, 2.543, 8.331], [4.904, 2.634, 8.225], [1.744, 4.519, 8.822], [1.645, 4.135, 10.415], [1.825, 2.366, 10.294], [-1.375, 2.445, 10.195], [0.237, 2.067, 10.659], [3.371, 2.814, 10.794], [-1.176, 3.635, 11.41], [4.767, 1.276, 11.451], [2.06, 1.24, 11.549], [3.429, 5.108, 11.673], [0.393, 5.021, 12.376], [0.123, 2.037, 12.947], [3.467, 2.526, 13.216], [2.943, 0.474, 14.536], [1.78, 4.391, 14.316], [-0.425, 3.662, 14.46], [1.529, 2.196, 15.342], [5.136, 1.24, 15.32], [-2.355, 4.828, 15.031], [3.587, 2.797, 16.244], [0.454, 4.658, 16.459], [-0.145, 2.424, 17.207], [2.016, 0.741, 17.174], [5.923, -0.255, 17.116], [-1.761, 4.088, 18.125], [2.011, 3.08, 18.219], [4.26, 1.272, 18.199], [0.389, 4.633, 19.085], [0.491, 0.974, 19.13]]}}], "notes_on_the_results": {"notes": ["the search could add or remove atoms at the chemical potentials given, as if from a reservoir, and the interface energy includes what that gained; had the two crystals been their only source, with pure elements left over, the same cells would give 1.01 J/m², or less if those elements reacted in turn"]}, "run_times": ["structure search with the learned potential PET-MAD (103 atoms): 581 s on 16 vCPUs (AMD EPYC).", "r²SCAN relaxation in our DFT code (103 atoms): 143 s on 16 vCPUs (AMD EPYC).", "r²SCAN single point in our DFT code (103 atoms): 667 s on 16 vCPUs (Intel Xeon)."]}